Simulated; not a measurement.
{"formula": "Y2In", "space_group": "P6_3/mmc", "property": "orbital make-up of the electronic states", "method": {"name": "r²SCAN, with Löwdin's projections of the states", "program": "our DFT code", "known_error": "In our tests on 61 crystals, our DFT code and VASP agreed within 0.05 eV on a centre and 1 point on a share nine times in ten, but another choice of orbitals often changes a share by 10 to 60% of itself, and typically moves a centre by 0.1 eV, or by 0.3 for an early metal's d and 0.7 for a metal's p."}, "notes": ["Our DFT code projects the states on free atoms' orbitals, made orthogonal by Löwdin's method, and our own script averages over energy, so counts and shares are approximate.", "A shell's centre is the mean energy of the middle 80% of its filled states, over all its element's atoms, and its marks are the means around their 10% and 90% points. Its count includes its share of the bonds, so a formally empty shell has one too.", "Energies are from the Fermi level, and states are counted down to −17 eV. A shell may have gaps between its marks, so its centre is a mean and needn't be a level. Weight in a distant band can pull a mark far out, and the centre too.", "Densities of states are of both spins, and are converged to about 5%, except beside narrow peaks and in dips. Those at the Fermi level are averaged over about 0.1 eV, so beside a steep edge they take in its tail.", "The rest of the states lies in shells that aren't named, such as most elements' outer s, or in no orbital, as between the atoms. Most metals' empty p shells aren't projected on, so their neighbours' counts and shares take in part of that weight.", "The d shell of Y is wide enough to take in part of the neighbours' states, so its weight in the filled states and at the Fermi level can be too high.", "These states are calculated without spin–orbit coupling, which would split In 5p."], "caution": "The crystal's structure or ground state is in some doubt; see the notes after the results.", "structure": {"cell": {"a": 5.39, "c": 6.775}, "sites": [["Y", "2a", 0, 0, 0], ["Y", "2c", "1/3", "2/3", 0.25], ["In", "2d", "1/3", "2/3", 0.75]], "relaxed_in": "r²SCAN", "starting_structure": "a measured one from the Crystallography Open Database"}, "values": {"filled_shells": {"Y 4d": {"electrons_per_atom": 2.0, "centre_eV": -1.37, "lower_mark_eV": -4.3, "upper_mark_eV": -0.2}, "In 5s": {"electrons_per_atom": 1.2, "centre_eV": -5.66, "lower_mark_eV": -6.4, "upper_mark_eV": -4.2}, "In 5p": {"electrons_per_atom": 2.6, "centre_eV": -1.62, "lower_mark_eV": -3.1, "upper_mark_eV": -0.6}}, "states_at_the_fermi_level_per_eV_per_atom": 0.82, "mean_states_per_eV_per_atom_in_ranges_from_the_fermi_level": {"−1.5 to 0 eV": 0.9, "−0.3 to 0 eV": 0.81, "0 to 0.3 eV": 0.76, "0 to 1.5 eV": 0.84}, "shares_at_the_fermi_level_percent": {"Y 4d": 87, "In 5p": 8, "the rest": 5}, "states_at_the_fermi_level_per_eV_per_atom_of_its_element": {"Y 4d": 1.06, "In 5s": 0.008, "In 5p": 0.2}}, "ground_state": {"method": "r²SCAN", "program": "our DFT code", "energy_above_hull_meV_per_atom": 0, "magnetic_order": "ferromagnetic"}, "notes_on_the_results": {"notes": ["Within 1.5 eV of the Fermi level the density of states, per eV and atom and averaged over about 0.1 eV, is highest (1.55) at −0.90 eV. It stays above half of that from −1.68 to −0.73 eV. Within 1.5 eV of the Fermi level it is lowest (0.50) at −0.40 eV.", "The remaining notes are on the crystal's structure and ground state.", "DFT often gives a metal weak moments that the real one lacks, so this one's may not be real."]}, "run_times": {"this_property": ["Our DFT code, r²SCAN single point with density of states (6 atoms, 384 k-points, 1,960-point k-mesh for the density of states, spin-polarised): 18 s on 16 vCPUs (AMD EPYC)."]}}